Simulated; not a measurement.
{"material": "amorphous Ge₃₀Ga₁₅Se₅₅", "nominal_atomic_percent": {"Ga": 15.0, "Ge": 30.0, "Se": 55.0}, "how_its_cells_were_made": "A learned potential (a NEP) cooled 6 melts of about 100 atoms (starting temperature 1200 K) at 0.7 K/ps, under 0.3 GPa, and another, PET-MAD, annealed them. VASP, in r²SCAN+rVV10 without spin, then relaxed each glass's atoms and volume at 0 K. The melts were cooled under a load, which was chosen to bring six trial glasses near their measured densities. So fast a quench leaves more disorder than a real glass has, and the composition may really crystallise or unmix.", "cell": "Number 2 of 6. One cell's values scatter about the glass's.", "atoms_in_the_cell": {"Ga": 16, "Ge": 31, "Se": 57}, "structure": {"method": "A learned potential's quench, last relaxed in r²SCAN+rVV10 by our DFT code.", "cubic_cell_side_angstrom": 14.09, "positions_angstrom": {"Ga": [[13.17, 6.2, 8.71], [4.8, 1.38, 2.33], [1.53, 0.41, 6.63], [10.1, 6.47, 1.53], [8.35, 8.72, 0.14], [10.98, 0.26, 0.41], [9.49, 6.35, 8.85], [13.44, 1.64, 13.38], [2.53, 6.01, 10.18], [11.84, 10.12, 1.27], [8.21, 9.54, 10.23], [13.99, 12.24, 13.41], [2.27, 4.3, 2.4], [2.35, 3.8, 7.45], [7.44, 7.07, 3.19], [12.3, 3.35, 2.23]], "Ge": [[4.74, 7.83, 4.8], [3.14, 8.41, 7.67], [3.15, 0.03, 13.03], [4.69, 4.76, 13.48], [10.82, 3.18, 9.06], [12.69, 2.48, 7.6], [5.17, 3.85, 4.69], [8.35, 10.36, 3.7], [11.87, 9.81, 5.26], [11.46, 5.67, 5.84], [2.99, 2.8, 13.18], [2.09, 7.2, 13.91], [2.79, 11.08, 12.61], [6.73, 6.46, 10.81], [2.02, 9.64, 9.44], [5.98, 11.96, 11.68], [8.71, 2.68, 10.73], [12.5, 1.6, 5.36], [11.06, 11.19, 8.88], [9.58, 13.15, 5.74], [1.58, 10.33, 1.82], [5.29, 1.56, 6.0], [8.59, 13.73, 10.15], [7.51, 0.42, 14.03], [2.39, 7.36, 4.01], [6.94, 0.66, 7.86], [5.24, 2.35, 11.16], [14.01, 2.94, 10.7], [13.38, 5.85, 0.13], [0.82, 11.86, 9.13], [0.74, 10.55, 5.29]], "Se": [[11.24, 1.51, 12.46], [2.23, 3.65, 10.16], [8.31, 12.82, 12.52], [1.23, 8.09, 6.16], [11.0, 13.33, 9.78], [10.78, 8.29, 14.07], [9.21, 1.05, 6.92], [2.83, 4.7, 4.69], [5.53, 13.65, 0.89], [3.78, 6.72, 12.12], [11.07, 4.52, 0.5], [13.81, 8.86, 1.94], [14.04, 5.08, 2.48], [12.25, 4.82, 10.44], [9.78, 7.18, 3.8], [13.72, 4.64, 6.89], [11.07, 3.14, 4.24], [6.41, 5.97, 5.19], [9.06, 0.7, 1.68], [7.51, 7.73, 8.67], [7.22, 11.63, 9.44], [11.37, 7.54, 7.86], [0.48, 10.31, 12.19], [13.0, 1.11, 1.62], [6.07, 3.37, 2.54], [3.96, 6.25, 8.25], [0.64, 7.5, 10.13], [0.5, 3.77, 13.14], [0.67, 1.37, 4.61], [10.51, 9.66, 10.61], [6.76, 2.87, 9.09], [1.09, 12.55, 1.4], [10.94, 10.97, 3.32], [9.05, 5.4, 11.08], [11.6, 12.02, 13.78], [7.02, 2.51, 13.01], [4.92, 9.44, 6.54], [0.63, 0.06, 12.09], [0.06, 0.87, 8.53], [9.82, 10.86, 6.77], [2.77, 10.39, 3.84], [7.73, 6.39, 0.87], [9.66, 4.49, 7.27], [13.16, 10.47, 8.13], [7.98, 10.75, 1.24], [2.54, 2.1, 1.5], [3.54, 1.35, 7.65], [3.69, 5.98, 1.38], [7.73, 12.75, 4.4], [7.02, 8.7, 12.18], [3.94, 9.88, 10.78], [3.28, 9.39, 0.39], [5.91, 8.9, 3.05], [2.07, 12.07, 6.85], [4.21, 0.26, 4.33], [11.84, 13.46, 4.97], [4.65, 14.03, 10.91]]}}, "density": {"method": "The volume that VASP's r²SCAN+rVV10 gave after the learned potential's quench.", "known_error": "It was about 4% under the measured density in 32 chalcogenide glasses and films.", "g_per_cm3": 4.67}, "thermal_conductivity": {"method": "Calculated by the harmonic theory of Allen and Feldman, in r²SCAN+rVV10 without spin, by our plane-wave PAW DFT code. That relaxed the cell's atoms again at its volume, to 0.003 eV/Å, and found its force constants by perturbation theory, at 420 eV and Γ. They were interpolated to 4×4×4 wavevectors, with the long-ranged forces of the Born charges. A mode's diffusivity sums its couplings to the others by the heat flux, and we gave that sum's delta function a Gaussian's standard deviation of 0.41 meV, which is four spacings of the lower half of the modes. The modes have Bose–Einstein statistics, and the structure is frozen at every temperature. Anharmonicity, the long free paths of sound waves, any electrons' heat and a film's interfaces are left out.", "known_error": "It usually reads low, and it failed its check on changes. For about 35 chalcogenide glasses and films at room temperature, it gave a median of about 0.75 of the measured value, and 0.6 to 1.15 for eight in ten. Most bulk selenides read about 0.7, as did Ge₂Sb₂Te₅, the best-measured film, while one laboratory's films and two Te-rich glasses mostly read high. It followed the changes among bulk Ge–Ga–Se glasses, but among like tellurides it did worse than assuming none. Other temperatures are unchecked, and many such glasses soften or crystallise below 600 K.", "at_300_k_w_per_m_k": 0.204, "along_x_y_and_z_at_300_k_w_per_m_k": [0.206, 0.202, 0.206], "by_temperature_w_per_m_k": {"100 K": 0.178, "150 K": 0.193, "200 K": 0.199, "250 K": 0.203, "300 K": 0.204, "400 K": 0.206, "500 K": 0.207, "600 K": 0.208}}, "dielectric_response": {"method": "Perturbation theory in r²SCAN+rVV10 by our DFT code, on one shifted k-point, with the ions' part from the harmonic modes at Γ. One soft mode can dominate that part in a cell.", "known_error": "These weren't checked against measurements, and defect levels in a quenched cell's gap can inflate them. In 99 chalcogenide cells the electronic constant was a median 6% above that of a method in VASP, and the static one 9%. In this cell, the program warned that the k-points may be too few for this response.", "electronic_dielectric_constant": 9.29, "static_dielectric_constant": 19.2, "mean_born_charges_e": {"Ga": 2.53, "Ge": 2.21, "Se": -1.91}}, "run_times": ["r²SCAN+rVV10 relaxation, perturbation theory with a field and Allen–Feldman sums in our DFT code (104 atoms): 3,595 s on 16 vCPUs (AMD EPYC)."]}